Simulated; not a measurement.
{"formula": "Cs2Mg3AcF12", "space_group": "R-3m", "property": "magnetic ground state among collinear orders", "method": {"name": "r²SCAN", "program": "dft", "known_error": "On oxides and halides that come out as metals without a U in our tests, it told rightly whether a magnet has a net moment or is an antiferromagnet in 25 of 44, and gave moments to 32 of 38 that have no magnetic order."}, "notes": ["The moments are spins alone, and a site's is that within a sphere whose radius is about 0.4 of its atom's shortest bond.", "A label such as F1 counts that element's sites, in the structure's order.", "The values with spin–orbit coupling rest on a further run, with no atom moved and the spins started along c. All the others leave it out.", "r²SCAN can give a metal moments that are too large, or that the real one lacks, and can choose the wrong order."], "caution": "Some of these results are doubtful; see the notes after them.", "values": {"magnetic_order": "ferromagnetic", "kind_of_order_is_decided_in_this_method": false, "net_moment_μB_per_formula_unit": 1.0, "magnetisation_T": 0.04, "site_moments_μB": {"F1": 0.07, "F2": 0.1}, "spin_polarisation_at_fermi_level_percent": -100, "whole_band_gap_of_the_insulating_spin_eV": 8.26, "with_spin_orbit": {"net_spin_moment_μB_per_formula_unit": 1.0}, "without_it_on_the_same_k_points": {"net_spin_moment_μB_per_formula_unit": 1.0}, "list_of_orders": [{"order": "parallel spins", "energy_meV_per_magnetic_atom": 0}, {"order": "no moments", "energy_meV_per_magnetic_atom": 5.0}]}, "structure": {"cell": {"a": 7.573, "c": 17.49}, "sites": [["Cs", "6c", 0, 0, 0.3947], ["Mg", "9d", 0.5, 0, 0.5], ["Ac", "3a", 0, 0, 0], ["F", "18h", 0.1216, 0.8784, 0.1497], ["F", "18h", 0.1579, 0.8421, 0.7207]], "relaxed_in": "r²SCAN", "starting_structure": "a calculated one from the Alexandria database"}, "ground_state": {"method": "r²SCAN", "program": "dft", "energy_above_hull_meV_per_atom": 61}, "notes_on_the_results": {"notes": ["By their coarse meshes of k-points, the list's energies can be several meV off.", "The polarisation is averaged over about 0.1 eV, and is negative since it favours the minority spin.", "The magnetic order is undecided, since a rougher run with opposed spins, which are slight within the atomic spheres, ended near or below parallel spins and wasn't followed up. The values are for the lowest of the other states.", "No state is clearly lower than this one, of those found from eight collinear starts. The list's distances and energies, per F, are from rougher runs with fewer k-points, on the structure relaxed from parallel spins. With the full k-points, and relaxed only where that promised a gain, the best other state lies 5.1 meV per F higher. One rougher run, whose opposed spins are slight within the atomic spheres, ended 2.5 meV per F above parallel spins, and isn't counted among the other states. So parallel spins may lead by less or not at all.", "The ground state's Fermi level lies less than 0.1 eV below a gap of about 7.9 eV, with 1 hole between them for every 18 atoms. It is a half-metal, with its gap in the majority spin. The crystal's carriers and moments are those of holes in its anions' p bands. A functional without exact exchange spreads such holes too far, and so can a hybrid on the same symmetric structure. A real crystal would probably trap them, on single anions or in bonds between two, and not be a magnetic metal."]}}